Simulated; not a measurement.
{"formula": "GeO2", "space_group": "P3_121", "property": "relaxed structure and ground state", "method": {"name": "PBE", "program": "VASP 6.6.1", "in_general": "The crystal is relaxed with density functional theory in VASP, a plane-wave PAW code, using PBE, a GGA functional, with spin. DFT starts from a learned potential's guess (PET-MAD or PET-OMat) where that lies near the starting structure, and from the starting structure too where the guess goes far. A few collinear magnetic orders are tried wherever a moment survives, and the relaxation keeps the starting symmetry unless such an order lowers it. All this is at 0 K, for perfectly ordered crystals, without zero-point energy, spin–orbit coupling, a Hubbard U or long-range dispersion forces. VASP gives the energies, forces and stresses, and our own optimiser moves the atoms and the cell, with the stress corrected for the finite cutoff."}, "structure": {"cell": {"a": 5.091, "c": 5.766}, "sites": [["Ge", "3a", 0.4559, 0, "1/3"], ["O", "6c", 0.0995, 0.7021, 0.4249]], "relaxed_in": "PBE", "starting_structure": "a measured one from the Crystallography Open Database", "before_relaxation": {"space_group": "P3_121", "cell": {"a": 4.989, "c": 5.653}, "sites": [["Ge", "3a", 0.4512, 0, "1/3"], ["O", "6c", 0.0952, 0.6978, 0.4238]]}}, "values": {"volume_Å3_per_atom": 14.38, "density_g_per_cm3": 4.03, "formation_energy_eV_per_atom": -1.584, "band_gap_eV": 3.23, "least_direct_gap_eV": 3.31, "magnetic_order": "none"}, "measured": ["Measured at 298 K: a = 4.989 Å and c = 5.653 Å (Lignie et al., Journal of Applied Crystallography, 2012; COD 2300365). The relaxed volume is 6.2% larger. In the measured cell, the relaxed fractional coordinates put every atom within 0.03 Å of its measured place."], "notes_on_the_results": {"notes": ["Relaxed GeO₂: space group P3_121, 9 atoms in the primitive cell, 14.38 Å³ per atom, 4.03 g/cm³", "Neighbours: Ge has 4 O at 1.77 Å [GeO₄ tetrahedron, angles 107 to 113°]. O has 2 Ge at 1.77 Å (131° apart). The shortest Ge–Ge distance is 3.21 Å.", "Formation energy: −1.584 eV per atom, from Ge (space group Fd-3m) and O₂ molecules.", "Magnetism: no moments survive from a start with parallel spins.", "Band gap (PBE): 3.23 eV, indirect, from K to Γ. The least direct gap is 3.31 eV, at Γ."]}, "run_times": {"this_calculation": ["VASP, PBE single point, 2 runs (9 atoms): 23 s (144 k-points) and 27 s (4×4×4 k-mesh, spin-polarised, light settings) on 16 vCPUs (AMD EPYC).", "The learned potential PET-OMat, finite-difference Hessian to precondition DFT's relaxation (9 atoms): 10 s on 4 vCPUs (AMD EPYC).", "VASP, PBE relaxation (9 atoms, 4×4×4 k-mesh, 4 steps): 49 s on 16 vCPUs (AMD EPYC).", "VASP, PBE single point with band energies (9 atoms, 100 k-points, bands at 110 k-points): 57 s on 16 vCPUs (Intel Xeon).", "Together these used 42 vCPU-minutes."]}}